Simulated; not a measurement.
{"material": "amorphous Sb₃₁Ge₂₉Te₂₇Se₁₃", "family": "selector and phase-change alloys", "design": {"base": "Sb", "second": "Se", "second_percent": 13, "third": "Ge", "third_percent": 29, "fourth": "Te", "fourth_percent": 27}, "nominal_atomic_percent": {"Ge": 29.0, "Sb": 31.0, "Se": 13.0, "Te": 27.0}, "method": "One cell of this glass, which learned potentials quenched from the melt and DFT then relaxed. One cell's values scatter about the glass's. The melts were cooled under a load, which was chosen to bring six trial glasses near their measured densities. So fast a quench leaves more disorder than a real glass has, and the composition may really crystallise or unmix. VASP then calculated the cells in r²SCAN+rVV10 at one k-point, without spin. A cell counts as relaxed if no force is over 0.15 eV/Å. A learned potential proposes how the ions follow a strain or a field, and directions in which it slides are pinned. That can leave one cell's modulus a fifth too high. The moduli are Voigt's averages, an upper bound. Neighbours are counted within 0.4 Å of the sum of their covalent radii but not across four-membered rings, and their means are over the atoms. The mean bond length averages each kind of bond's median. The formation energy is from the elements' crystals and molecules, whose runs had their own cutoff and k-meshes, with no correction. The electrons' responses are plain r²SCAN's. The spectrum is of independent electrons on a finer mesh, with the empty bands raised by HSE06's shift. Tauc's line is fitted where α is 100,000 to 400,000 per cm. The index is at 1550 nm, from that spectrum alone. The index leaves out the defects' absorption, below the Tauc gap or under 0.25 eV in r²SCAN. A nearly gapless cell's index can be a fifth from the others'.", "check_against_measurements": {"summary": "Against measurements on chalcogenide films and glasses, this method's mean error, and its root-mean-square error in a change, were: density 3% low and 4% (32 cases, and 1 with no value); Young's modulus 14% low and 20% (32 cases); index 7% high and 11% (18 cases); dielectric constant κ 4% high and 24% (8 cases, and 2 with no value); Tauc gap 22% low and 29% (27 cases). Over amorphous materials of all sorts, they were 1% high and 2% for 50 bond lengths, and 1% high and 13% for 53 coordination numbers. Between like materials the Tauc gap did no better than predicting no change. There were too few cases to judge dielectric constant κ. No formation energy or thermal conductivity was compared.", "properties": {"density": {"bar": "met", "least_change_taken_as_resolved": "10%"}, "Young's modulus": {"bar": "missed, with an error in a change of 20%, against a bar of 13% and 44% for predicting no change", "least_change_taken_as_resolved": "22%"}, "refractive index": {"bar": "missed, with an error in a change of 11%, against a bar of 3.5% and 22% for predicting no change", "least_change_taken_as_resolved": "13%"}, "mean bond length": {"bar": "missed, with an error in a change of 2.7% among films, against a bar of 2% and 22% for predicting no change", "least_change_taken_as_resolved": "4%"}, "mean coordination number": {"bar": "missed, with an error in a change of 13% (15% among films), against a bar of 10% and 69% for predicting no change", "least_change_taken_as_resolved": "17%"}}, "failed": {"Tauc gap, between like materials": "an error in a change of 29%, against a bar of 9% and 24% for predicting no change"}}, "atoms_in_the_cell": {"Ge": 30, "Sb": 32, "Se": 13, "Te": 28}, "density_g_per_cm3": 5.582, "youngs_modulus_gpa": 28.776, "mean_coordination": 2.951, "mean_bond_length_angstrom": 2.716, "formation_energy_ev_per_atom": 0.029, "refractive_index": 4.837, "tauc_gap_ev": 0.559, "bulk_modulus_gpa": 21.033, "shear_modulus_gpa": 11.311, "hse06_gap_between_levels_at_gamma_ev": 0.705, "failures": ["It gave no response to a field. The electrons didn't reach self-consistency."], "structure_from_the_learned_potential": {"cubic_cell_side_angstrom": 14.613, "positions_angstrom": {"Ge": [[8.521, 9.257, 6.129], [0.799, 3.952, 6.154], [13.199, 12.673, 8.555], [8.761, 12.668, 1.414], [8.89, 3.502, 2.525], [13.386, 9.74, 10.9], [7.892, 4.356, 5.896], [5.034, 7.537, 4.708], [8.265, 7.225, 2.55], [10.847, 13.233, 2.875], [6.325, 13.27, 1.221], [3.474, 12.747, 12.522], [10.308, 7.64, 1.121], [13.598, 5.728, 13.443], [2.551, 8.026, 4.484], [10.657, 11.117, 13.576], [7.057, 5.126, 2.406], [2.287, 2.123, 14.027], [2.915, 4.59, 12.861], [8.771, 2.361, 4.72], [11.284, 2.824, 13.09], [0.924, 1.908, 2.678], [13.35, 14.117, 0.301], [6.302, 9.934, 9.86], [9.476, 7.485, 4.684], [2.902, 3.155, 9.209], [1.214, 0.523, 10.001], [14.14, 7.439, 4.072], [7.208, 8.983, 13.747], [6.369, 0.937, 0.238]], "Sb": [[11.992, 12.096, 10.878], [0.847, 4.359, 1.437], [7.141, 13.003, 11.848], [0.576, 10.916, 3.334], [1.458, 9.834, 10.755], [11.89, 11.35, 6.585], [5.559, 6.484, 9.148], [11.553, 1.024, 1.606], [14.523, 6.333, 8.995], [6.117, 1.154, 12.15], [9.76, 13.173, 6.094], [9.962, 0.775, 9.946], [13.171, 4.821, 3.157], [5.507, 11.698, 13.894], [0.523, 9.92, 6.889], [6.044, 12.049, 6.514], [13.877, 13.879, 12.23], [5.701, 0.302, 6.016], [5.576, 4.87, 4.586], [2.785, 11.355, 1.435], [7.892, 3.761, 8.49], [10.371, 7.352, 11.426], [6.113, 4.395, 0.006], [1.34, 14.166, 6.227], [8.002, 11.356, 4.509], [9.865, 10.047, 8.283], [13.165, 1.899, 3.842], [2.91, 8.411, 1.803], [10.709, 3.035, 8.314], [1.147, 11.966, 8.801], [8.197, 12.499, 8.456], [10.865, 1.331, 5.953]], "Se": [[3.228, 0.911, 8.517], [7.36, 0.574, 4.004], [12.24, 1.294, 11.304], [4.247, 6.089, 14.267], [10.082, 5.385, 5.617], [0.921, 2.975, 10.46], [12.732, 8.327, 9.037], [5.009, 8.192, 11.005], [2.825, 4.72, 7.469], [13.649, 5.759, 6.658], [3.19, 0.527, 12.251], [8.986, 10.24, 0.736], [8.538, 1.933, 0.735]], "Te": [[4.613, 12.812, 3.127], [0.149, 8.003, 1.411], [4.528, 2.381, 1.382], [9.469, 13.673, 13.631], [2.67, 10.905, 5.326], [14.075, 2.891, 13.86], [13.778, 0.604, 7.946], [4.587, 12.143, 10.168], [8.401, 6.607, 9.164], [2.052, 5.23, 4.049], [12.479, 11.737, 1.188], [1.27, 14.45, 1.095], [11.991, 4.915, 11.331], [7.025, 0.879, 8.417], [12.523, 8.6, 13.116], [2.109, 8.061, 8.24], [1.142, 11.605, 13.128], [8.484, 10.011, 11.62], [8.673, 6.561, 13.556], [13.943, 13.335, 4.401], [11.58, 8.708, 3.73], [1.256, 6.568, 12.237], [4.768, 4.123, 10.861], [2.603, 1.571, 4.632], [6.327, 8.974, 2.864], [6.013, 8.664, 6.911], [10.945, 4.872, 1.372], [8.634, 2.581, 11.675]]}}, "structure_relaxed_by_dft": {"cubic_cell_side_angstrom": 14.698, "positions_angstrom": {"Ge": [[8.536, 9.297, 6.129], [0.726, 3.752, 6.439], [13.186, 12.837, 8.597], [8.8, 12.813, 1.326], [9.015, 3.537, 2.45], [13.389, 9.826, 10.846], [7.993, 4.315, 5.916], [5.105, 7.426, 4.786], [8.344, 7.304, 2.519], [10.841, 13.233, 2.877], [6.352, 13.359, 1.135], [3.658, 12.532, 12.421], [10.416, 7.679, 1.069], [13.572, 5.961, 13.55], [2.52, 7.769, 4.85], [10.649, 11.253, 13.571], [7.182, 5.177, 2.384], [1.926, 2.572, 13.333], [2.836, 5.037, 13.153], [8.957, 2.398, 4.669], [11.134, 3.024, 12.986], [0.946, 1.77, 2.637], [13.351, 14.094, 0.313], [6.452, 9.971, 9.819], [9.486, 7.521, 4.683], [2.972, 3.167, 9.599], [1.381, 0.311, 10.154], [13.981, 7.381, 4.046], [7.327, 9.085, 13.785], [6.368, 1.018, 0.274]], "Sb": [[11.967, 12.204, 10.892], [0.769, 4.35, 1.752], [7.184, 13.131, 11.879], [0.944, 10.617, 3.178], [1.357, 9.884, 10.708], [11.923, 11.513, 6.554], [5.528, 6.596, 9.234], [11.66, 0.941, 1.716], [0.038, 6.419, 9.039], [5.961, 1.066, 12.274], [9.763, 13.303, 6.074], [10.048, 0.838, 9.923], [13.131, 4.768, 3.437], [5.69, 11.657, 13.9], [0.508, 10.094, 6.838], [6.092, 12.174, 6.48], [13.774, 14.074, 12.29], [5.918, 0.396, 5.986], [5.744, 4.785, 4.569], [2.843, 11.48, 1.207], [7.856, 3.787, 8.545], [10.446, 7.459, 11.399], [6.127, 4.495, 0.022], [1.47, 14.143, 6.215], [8.03, 11.374, 4.476], [9.994, 10.056, 8.211], [13.355, 1.434, 3.984], [2.629, 8.516, 2.035], [10.693, 3.166, 8.325], [1.062, 12.063, 8.856], [8.292, 12.453, 8.423], [10.98, 1.329, 6.083]], "Se": [[3.39, 1.018, 8.771], [7.528, 0.609, 3.919], [12.326, 1.451, 11.341], [4.302, 6.333, 14.58], [10.137, 5.475, 5.706], [0.986, 2.814, 10.925], [12.878, 8.386, 8.939], [5.074, 8.351, 11.067], [2.619, 4.705, 7.861], [13.595, 5.374, 6.995], [3.435, 0.17, 12.704], [9.054, 10.388, 0.696], [8.602, 1.991, 0.622]], "Te": [[4.627, 12.798, 3.006], [14.627, 7.977, 1.405], [4.571, 2.534, 1.397], [9.519, 13.811, 13.61], [2.733, 11.177, 5.38], [14.09, 3.08, 14.152], [13.992, 0.654, 8.155], [4.718, 12.142, 10.031], [8.342, 6.664, 9.271], [2.069, 5.122, 4.427], [12.446, 11.754, 1.184], [1.208, 14.574, 0.831], [12.141, 5.039, 11.324], [7.152, 0.853, 8.478], [12.528, 8.724, 13.11], [2.146, 8.058, 7.873], [1.252, 11.542, 13.049], [8.632, 10.117, 11.651], [8.893, 6.604, 13.603], [14.09, 13.386, 4.479], [11.614, 8.823, 3.883], [1.17, 6.9, 12.414], [4.715, 4.36, 11.195], [2.737, 1.358, 4.501], [6.311, 8.983, 2.912], [6.002, 8.758, 6.931], [11.125, 4.932, 1.396], [8.69, 2.577, 11.674]]}}, "run_times": ["melt and quench on a learned NEP in LAMMPS, and an anneal on PET-MAD-S 1.6, 6 runs (97 to 103 atoms): 1,062 to 1,618 s each on 4 vCPUs (AMD EPYC).", "r²SCAN+rVV10 relaxation in VASP, 6 runs (97 to 103 atoms): 740 to 2,829 s each on 16 vCPUs (AMD EPYC, Intel Xeon).", "r²SCAN response to a field in VASP, with no result, 2 runs: 192 to 5,202 s each on 16 vCPUs (AMD EPYC, Intel Xeon).", "r²SCAN+rVV10 elastic constants in VASP, 6 runs (97 to 103 atoms): 633 to 1,099 s each on 16 vCPUs (AMD EPYC, Intel Xeon).", "HSE06 levels in VASP, 4 runs (97 to 103 atoms): 173 to 260 s each on 16 vCPUs (AMD EPYC).", "r²SCAN optical spectrum in VASP, 4 runs (97 to 103 atoms): 551 to 975 s each on 16 vCPUs (AMD EPYC, Intel Xeon).", "r²SCAN response to a field in VASP, 2 runs (97 to 103 atoms): 3,812 to 4,933 s each on 16 vCPUs (AMD EPYC).", "r²SCAN+rVV10 force constants in VASP, 2 runs (97 to 103 atoms): 664 to 893 s each on 16 vCPUs (AMD EPYC, Intel Xeon)."]}